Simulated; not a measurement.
{"material": "Bi on CdSe(000-1)", "family": "semiconductors under one contact", "design": {"semiconductor": "CdSe", "face": "(000-1)", "contact": "Bi"}, "name": "Bi on CdSe(000-1)", "semiconductor": "CdSe", "semiconductor_face": "(000-1)", "contact": "Bi", "contact_structure": "arsenic type", "contact_space_group": "R-3m", "spin": "none, so any magnetic order is left out", "terminating_element": null, "segregated_element": null, "method": "Periodic cells of alternating semiconductor and contact, each with two interfaces and its own orientation of the contact, which takes the strain. The learned potential PET-MAD chose each cell's endings and arrangement. Our DFT code then relaxed all but the semiconductor's middle in r²SCAN (PAW, 480 eV). A barrier joins r²SCAN's Fermi level to the bulk's HSE06 band edges through the electrostatic potential in that middle, with spin–orbit coupling in the valence edge. It is the named face's, and the interface energy is the mean of that face's and the opposite one's. The interface energy is against the bulk semiconductor and the strained contact, whose strain energy is the learned potential's, at the chemical potentials given, and against the pure element for any added atoms. A relaxation has settled once its forces are under 0.12 eV/Å and the next step promises under 0.03 eV, or once they are under 0.35 eV/Å and two steps have gained under 0.03 eV.", "check_against_measurements": {"summary": "The calculated electron barriers were compared with 84 published values, for cleanly laid metals and a few silicides on 16 semiconductors, and their difference between two semiconductors under one contact was 0.42 eV off (root mean square), or 0.38 eV without two partly finished cases. Diamond, SiC, GaN and ZnO were then set aside, as their barriers had been 0.6 to 1.2 eV off in separate checks of changing the contact, and on the other eleven it was 0.30 eV off, against 0.58 eV for predicting none, with barriers that were 0.16 eV too low on average, and nearly 0.4 eV on ZnS, ZnTe and CdTe. The difference between two contacts on one III–V crystal was worse than predicting none, and so was that between two nitrides or other such compounds on Si or Ge. On Ge, counting a later comparison, six of the seven contacts that were calculated under 0.35 eV measure 0.49 to 0.60. The ordered alloys, InAs, GaSb, AlSb, AlP, BP, BAs, BeTe, CdSe, the polar faces of CdS, compound contacts on any of these but Si and Ge, hole barriers, interface energies and the effect of changing the face are unchecked.", "properties": {"electron barrier": {"bar": "missed, with an error in a change of 0.42 eV, against a bar of 0.40 and 1.50 for predicting no change, once two partly finished cases are counted", "least_change_taken_as_resolved": "0.45 eV"}}, "failed": {"a barrier's change between two contacts on one III–V crystal": "an error in a change of 0.22 eV, against a bar of 0.40 and 0.17 for predicting no change", "a barrier's change between two nitrides or other such compounds on Si or Ge": "an error in a change of 0.36 eV, against a bar of 0.40 and 0.26 for predicting no change"}}, "notes": ["with one cell, the barrier is that of the arrangement found, and another search could give a different one", "on this polar face the barrier is rough, as the potential's slope in the semiconductor's middle is followed in a straight line to the face", "every interface is clean and at 0 K; the search lets the outer 3 to 4 Å of each crystal mix, which for a reactive metal can take up most or all of the contact, as that may be only 11 Å thick", "the search is short and can miss the lowest arrangement, and the barriers have no image lowering or band bending", "the k-mesh is shifted to leave out the zone's centre, so states at a band's very edge aren't sampled; a negative barrier means that the Fermi level lies in the band, and its size is rough", "VASP supplied the band edges' small steps from the k-mesh to the true extrema, and the spin–orbit shift", "the search could add or remove outer atoms, so the element that meets the contact needn't be the one that usually ends this face"], "caution": "Some of these results are doubtful; see the notes after them.", "electron_barrier_eV": 0.29, "hole_barrier_eV": 1.13, "hse06_band_gap_eV": 1.41, "interface_energy_J_per_m2": 0.5, "values_are": "means over the cells", "cells_without_a_result": 0, "barrier_standard_error_eV": 0.14, "barrier_standard_error_is": "from the 0.14 eV by which such a contact's cells usually scatter", "chemical_potentials_against_the_elements_eV": {"Cd": -0.76, "Se": -0.76, "Bi": 0.0}, "cells": [{"contact_face": "(0001)", "contact_strains_percent": [-4.1, -4.1], "area_angstrom2": 49.1, "formula": "Bi24Cd21Se23", "electron_barrier_eV": 0.29, "hole_barrier_eV": 1.13, "interface_energy_J_per_m2": 0.5, "rough_electron_barrier_at_the_opposite_face_eV": 0.11, "k_mesh": [4, 4, 1], "largest_force_eV_per_angstrom": 0.065, "relaxation_settled": true, "thickest_mixed_layer_angstrom": 0.0, "contact_atoms": 24, "contact_atoms_over_3.6_angstrom_from_the_semiconductors": 18, "structure_from_the_learned_potential": {"lattice_angstrom": [[6.519, 3.764, 0.0], [-6.519, 3.764, 0.0], [-0.231, 2.631, 45.4]], "species": ["Bi", "Bi", "Bi", "Bi", "Bi", "Bi", "Se", "Se", "Cd", "Cd", "Cd", "Se", "Se", "Se", "Cd", "Cd", "Cd", "Se", "Se", "Se", "Cd", "Cd", "Cd", "Se", "Se", "Se", "Cd", "Cd", "Cd", "Se", "Se", "Se", "Cd", "Cd", "Cd", "Se", "Se", "Se", "Cd", "Cd", "Cd", "Se", "Se", "Se", "Cd", "Cd", "Cd", "Se", "Se", "Se", "Bi", "Bi", "Bi", "Bi", "Bi", "Bi", "Bi", "Bi", "Bi", "Bi", "Bi", "Bi", "Bi", "Bi", "Bi", "Bi", "Bi", "Bi"], "cartesian_positions_angstrom": [[0.15, 5.12, -15.687], [-1.998, 1.4, -15.687], [2.371, 1.353, -15.686], [4.437, 2.633, -13.08], [0.13, 2.551, -13.087], [-2.642, 3.512, -12.233], [2.257, 3.988, -11.951], [-6.288, 3.749, -11.952], [-2.155, 3.775, -9.41], [2.186, 3.751, -9.25], [-0.007, 0.024, -9.25], [2.187, 1.252, -8.415], [-2.172, 1.272, -8.415], [-0.004, 5.021, -8.439], [2.173, 1.255, -5.757], [-2.173, 1.255, -5.757], [0.0, 5.018, -5.757], [-2.173, 3.764, -4.877], [0.0, 0.0, -4.877], [2.173, 3.764, -4.877], [-2.173, 3.764, -2.212], [0.0, 0.0, -2.212], [2.173, 3.764, -2.212], [2.173, 1.255, -1.332], [-2.173, 1.255, -1.332], [0.0, 5.018, -1.332], [2.173, 1.255, 1.332], [-2.173, 1.255, 1.332], [0.0, 5.018, 1.332], [-2.173, 3.764, 2.212], [0.0, 0.0, 2.212], [2.173, 3.764, 2.212], [-2.173, 3.764, 4.877], [0.0, 0.0, 4.877], [2.173, 3.764, 4.877], [2.173, 1.255, 5.757], [-2.173, 1.255, 5.757], [0.0, 5.018, 5.757], [2.179, 1.252, 8.396], [-2.174, 1.246, 8.397], [-0.01, 5.017, 8.396], [2.163, 3.764, 9.288], [-2.175, 3.752, 9.298], [0.006, -0.0, 9.291], [2.148, 3.737, 11.924], [0.02, 7.497, 11.928], [-2.174, 3.763, 11.939], [4.342, 4.966, 12.831], [-4.324, 5.018, 12.882], [-0.028, 5.016, 12.888], [4.324, 4.362, 15.66], [2.819, 1.722, 15.728], [-0.658, 5.504, 15.734], [-2.179, 1.486, 19.091], [2.227, 1.573, 19.104], [-0.061, 5.337, 19.108], [4.342, 2.807, 20.872], [-0.01, 2.793, 20.758], [-4.342, 2.796, 20.76], [-2.186, 4.027, 23.524], [-0.012, 0.278, 23.543], [2.156, 4.044, 23.534], [-2.187, 1.527, 25.242], [-0.014, 5.289, 25.242], [2.171, 1.531, 25.222], [4.313, 2.76, 27.97], [-0.076, 2.755, 28.031], [-4.404, 2.726, 28.034]]}, "structure_relaxed_in_r2scan": {"lattice_angstrom": [[6.519, 3.764, 0.0], [-6.519, 3.764, 0.0], [-0.23, 2.684, 45.423]], "species": ["Bi", "Bi", "Bi", "Bi", "Bi", "Bi", "Se", "Se", "Cd", "Cd", "Cd", "Se", "Se", "Se", "Cd", "Cd", "Cd", "Se", "Se", "Se", "Cd", "Cd", "Cd", "Se", "Se", "Se", "Cd", "Cd", "Cd", "Se", "Se", "Se", "Cd", "Cd", "Cd", "Se", "Se", "Se", "Cd", "Cd", "Cd", "Se", "Se", "Se", "Cd", "Cd", "Cd", "Se", "Se", "Se", "Bi", "Bi", "Bi", "Bi", "Bi", "Bi", "Bi", "Bi", "Bi", "Bi", "Bi", "Bi", "Bi", "Bi", "Bi", "Bi", "Bi", "Bi"], "cartesian_positions_angstrom": [[0.17, 5.123, -15.668], [-1.982, 1.392, -15.735], [2.377, 1.355, -15.69], [4.415, 2.636, -13.097], [0.097, 2.538, -13.099], [-2.66, 3.543, -12.227], [2.255, 3.925, -11.94], [-6.3, 3.78, -11.941], [-2.136, 3.794, -9.406], [2.19, 3.74, -9.245], [-0.014, 0.039, -9.249], [2.194, 1.246, -8.402], [-2.176, 1.289, -8.41], [0.01, 5.034, -8.436], [2.173, 1.255, -5.757], [-2.173, 1.255, -5.757], [0.0, 5.018, -5.757], [-2.173, 3.764, -4.877], [0.0, 0.0, -4.877], [2.173, 3.764, -4.877], [-2.173, 3.764, -2.212], [0.0, 0.0, -2.212], [2.173, 3.764, -2.212], [2.173, 1.255, -1.332], [-2.173, 1.255, -1.332], [0.0, 5.018, -1.332], [2.173, 1.255, 1.332], [-2.173, 1.255, 1.332], [0.0, 5.018, 1.332], [-2.173, 3.764, 2.212], [0.0, 0.0, 2.212], [2.173, 3.764, 2.212], [-2.173, 3.764, 4.877], [0.0, 0.0, 4.877], [2.173, 3.764, 4.877], [2.173, 1.255, 5.757], [-2.173, 1.255, 5.757], [0.0, 5.018, 5.757], [2.18, 1.255, 8.418], [-2.175, 1.246, 8.42], [-0.011, 5.02, 8.418], [2.161, 3.766, 9.274], [-2.175, 3.751, 9.285], [0.007, 0.001, 9.276], [2.155, 3.753, 11.94], [0.006, 7.512, 11.942], [-2.175, 3.775, 11.952], [4.341, 4.989, 12.825], [-4.334, 5.029, 12.859], [-0.021, 5.028, 12.871], [4.324, 4.321, 15.713], [2.833, 1.722, 15.759], [-0.688, 5.495, 15.772], [-2.175, 1.452, 19.115], [2.188, 1.502, 19.102], [-0.034, 5.263, 19.119], [4.33, 2.73, 20.809], [-0.006, 2.732, 20.809], [-4.346, 2.74, 20.804], [-2.183, 4.028, 23.534], [-0.004, 0.296, 23.566], [2.15, 4.083, 23.568], [-2.185, 1.547, 25.272], [-0.03, 5.301, 25.268], [2.179, 1.534, 25.228], [4.342, 2.825, 27.997], [-0.053, 2.788, 28.037], [-4.419, 2.77, 28.036]]}}], "notes_on_the_results": {"notes": ["in cell 1 the two interfaces together are rich in the semiconductor's anions, as the search could choose among a face's endings and add atoms; a real contact with fewer to draw on could have another barrier", "the chemical potentials given are in the middle of the range that the two crystals allow; the search could add or remove atoms at those, as if from a reservoir, and the interface energy includes what that gained; had the two crystals been their only source, with pure elements left over, the same cells would give about 0.7 J/m², or less if those elements reacted in turn", "the calculated gap is 0.2 to 0.4 eV narrower than the measured one"]}, "run_times": ["structure search with the learned potential PET-MAD (68 atoms): 309 s on 16 vCPUs (AMD EPYC).", "r²SCAN relaxation in our DFT code (68 atoms): 57 s on 16 vCPUs (AMD EPYC).", "r²SCAN single point in our DFT code (68 atoms): 189 s on 16 vCPUs (AMD EPYC)."]}